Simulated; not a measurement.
{"formula": "BaCr2Nb2O11", "space_group": "C2", "property": "effective masses", "method": {"name": "r²SCAN+U without spin–orbit coupling or phonons, as the bare bands' conductivity masses, averaged over each edge's carriers at 300 K", "program": "The DFT code and BoltzTraP2 26.3.1"}, "notes": ["A carrier's mass is the harmonic mean over directions.", "The distance to the next band is the least at one k-point, among the states within 0.1 eV of the edge.", "The moments are held in their order, which a real crystal may have lost at 300 K. Another order, even of nearly the same energy, can halve or double a heavy mass.", "Values are capped at 50 mₑ. A heavier mass is only rough, and the interpolation's noise can make it far too light.", "These masses can depend strongly on the U, and with the same U two codes differed by a quarter in one of our tests. Real carriers in such a crystal may hop as small polarons, which are left out.", "The remaining notes are on the crystal's structure and ground state.", "r²SCAN+U can choose the wrong magnetic order, or give one to a crystal that really has none.", "With a U, an order of the d orbitals can distort a crystal far more than it really does."], "caution": "Some of these results are doubtful; see the notes after them.", "structure": {"cell": {"a": 9.492, "b": 5.502, "c": 9.954, "beta": 108.29}, "sites": [["Ba", "2a", 0, 0, 0], ["Cr", "4c", 0.105, 0.5207, 0.8062], ["Nb", "4c", 0.1288, 0.015, 0.3947], ["O", "2b", 0, 0.0994, 0.5], ["O", "4c", 0.003, 0.2719, 0.2351], ["O", "4c", 0.0082, 0.7819, 0.7314], ["O", "4c", 0.1642, 0.5748, 0.9755], ["O", "4c", 0.2386, 0.7896, 0.5204], ["O", "4c", 0.242, 0.9886, 0.2499]], "relaxed_in": "r²SCAN+U (U = 1 eV on Cr)", "starting_structure": "a calculated one from the Open Quantum Materials Database"}, "values": {"electron_mass_mₑ": 9.8, "electron_masses_by_direction_mₑ": {"along b": 4.0, "at 13° from the normal to the ab plane": 22, "at 13° from a": "over 50"}, "electron_density_of_states_mass_mₑ": 8.4, "effective_density_of_conduction_states_at_300_K_per_cm3": 6.1e+20, "distance_to_the_next_conduction_band_of_its_spin_eV": 0.03, "hole_mass_mₑ": 12, "hole_masses_by_direction_mₑ": {"at 15° from a": 6.1, "along b": 18, "at 15° from the normal to the ab plane": 25}, "hole_density_of_states_mass_mₑ": 14, "effective_density_of_valence_states_at_300_K_per_cm3": 1.3e+21, "distance_to_the_next_valence_band_of_its_spin_eV": 0.0}, "ground_state": {"method": "r²SCAN+U", "program": "dft", "energy_above_hull_meV_per_atom": 96, "magnetic_order": "antiferromagnetic"}, "notes_on_the_results": {"notes": ["Electrons: 3.98 mₑ along b, 21.7 at 13° from the normal to the ab plane and 120 at 13° from a, with a harmonic mean of 9.81. Their density-of-states mass, with all bands and valleys, is 8.38 mₑ. At the edge's own wavevector, the next band of its spin lies 0.05 eV higher. Among the states within 0.1 eV of the edge, that vertical distance falls to about 0.03 eV.", "The gap of these bands, 0.65 eV, is well under HSE06's, 2.20, but HSE06 can overstate the gaps of such compounds, so either may be the nearer.", "The magnetic cell is twice as large as the crystal's primitive cell. That folds the bands, so the next band can be the same one, brought from another wavevector.", "The remaining notes are on the crystal's structure and ground state.", "The crystal's relaxation began in space group R-3m with 16 atoms in the primitive cell, and didn't keep that symmetry.", "In our tests on oxides of tetravalent or pentavalent Cr, so narrow a gap in r²SCAN with a U was typically a quarter of HSE06's. So it may be several times too narrow, though the only one that we could set against measurement was too wide."], "on_the_method": {"known_error": "We have no test on magnets or on bands as narrow as its electrons' and holes', whose masses depend strongly on the functional and the U, and whose real carriers often hop as small polarons."}}, "run_times": {"this_property": ["r²SCAN+U single point with band energies, 5 runs (32 atoms, 96 k-points, spin-polarised): from 60 s (bands at 31 k-points) to 5.8 min (bands at 320 k-points) on 16 vCPUs (AMD EPYC), summing to 17 min.", "BoltzTraP2, band interpolation and Boltzmann transport (32 atoms, 8 bands, 273 irreducible k-points): 5 s on 4 vCPUs (AMD EPYC).", "Together these used 4.6 vCPU-hours."]}}